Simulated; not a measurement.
{"formula": "ScNi", "space_group": "Pm-3m", "property": "relaxed structure and ground state", "method": {"name": "revPBE", "program": "dft", "in_general": "The crystal is relaxed with density functional theory in a plane-wave PAW code, using revPBE, a GGA functional, with spin. DFT starts from a learned potential's guess (PET-MAD or PET-OMat) where that lies near the starting structure, and from the starting structure too where the guess goes far. A few collinear magnetic orders are tried wherever a moment survives, and the relaxation keeps the starting symmetry unless such an order lowers it. All this is at 0 K, for perfectly ordered crystals, without zero-point energy, spin–orbit coupling, a Hubbard U or long-range dispersion forces."}, "structure": {"cell": {"a": 3.193}, "sites": [["Sc", "1a", 0, 0, 0], ["Ni", "1b", 0.5, 0.5, 0.5]], "relaxed_in": "revPBE", "starting_structure": "a measured one from the Crystallography Open Database", "before_relaxation": {"space_group": "Pm-3m", "cell": {"a": 3.171}, "sites": [["Sc", "1a", 0, 0, 0], ["Ni", "1b", 0.5, 0.5, 0.5]]}}, "values": {"volume_Å3_per_atom": 16.28, "density_g_per_cm3": 5.28, "formation_energy_eV_per_atom": -0.497, "band_gap_eV": 0.0, "magnetic_order": "none"}, "measured": ["Measured at an unlisted temperature: a = 3.171 Å (Transactions of the Metallurgical Society of AIME 224, 1082, 1962; COD 1523178). The relaxed volume is 2.1% larger."], "notes_on_the_results": {"notes": ["Relaxed ScNi: space group Pm-3m, 2 atoms in the primitive cell, 16.28 Å³ per atom, 5.28 g/cm³", "Neighbours: Sc has 8 Ni at 2.77 Å and 6 Sc at 3.19 Å. Ni has 8 Sc at 2.77 Å and 6 Ni at 3.19 Å.", "Formation energy: −0.497 eV per atom, from hcp Sc (space group P6_3/mmc, ferromagnetic in revPBE, unlike the real metal) and ferromagnetic fcc Ni (space group Fm-3m).", "Magnetism: no moments. No lower state came from starting with parallel or opposed spins. The first, coarse run had moments, which died in the relaxation.", "Band gap (revPBE): none, so it is a metal. The density of states at the Fermi level, averaged over about 0.1 eV, is 0.71 per eV per atom."]}, "run_times": {"this_calculation": ["revPBE single point, 9 runs: from 1 s (2 atoms, 13×13×13 k-mesh, light settings) to 19 s (4 atoms, 1,024 k-points, spin-polarised, light settings) on 4 vCPUs (Intel Xeon), summing to 48 s.", "revPBE relaxation, 3 runs (2 atoms): from 10 s (6,912 k-points, 4 steps) to 17 s (2,916 k-points, spin-polarised, 5 steps) on 4 vCPUs (Intel Xeon), summing to 44 s.", "revPBE single point with band energies (2 atoms, 1,372 k-points, bands at 231 k-points): 2 s on 4 vCPUs (Intel Xeon).", "Together these used 6.3 vCPU-minutes."]}}